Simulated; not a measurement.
{"material": "amorphous La₇₀Al₁₅Zr₁₀Hf₅ oxide", "nominal_atomic_percent": {"Al": 5.83, "Hf": 1.94, "La": 27.18, "O": 61.17, "Zr": 3.88}, "how_its_cells_were_made": "The learned potential PET-MAD-S 1.6 cooled 6 melts of about 103 atoms (starting temperature 3600 to 4000 K) at 79 to 87 K/ps, with its pressure corrected to DFT's, to 45% of their starting temperature, and then to 300 K in a few ps. VASP, in r²SCAN+rVV10 without spin, then relaxed each glass's atoms and volume at 0 K. Springs kept the hot anions from pairing. So fast a quench leaves more disorder than a real glass has, and the composition may really crystallise or unmix.", "cell": "Number 2 of 6. One cell's values scatter about the glass's.", "atoms_in_the_cell": {"Al": 6, "Hf": 2, "La": 28, "O": 63, "Zr": 4}, "structure": {"method": "A learned potential's quench, last relaxed in r²SCAN+rVV10 by our DFT code.", "cubic_cell_side_angstrom": 11.686, "positions_angstrom": {"Al": [[1.51, 3.44, 5.01], [3.76, 11.28, 0.39], [7.11, 8.38, 2.84], [1.09, 9.49, 0.89], [7.99, 1.23, 6.01], [10.32, 5.14, 10.89]], "Hf": [[5.37, 4.74, 9.17], [0.08, 8.78, 7.5]], "La": [[0.32, 9.23, 4.09], [4.45, 4.87, 3.13], [5.32, 0.82, 8.83], [7.61, 2.14, 0.15], [8.41, 3.3, 8.37], [8.73, 7.75, 9.01], [4.8, 8.54, 8.79], [11.24, 2.16, 10.73], [6.78, 6.35, 6.32], [6.6, 10.07, 5.9], [1.8, 11.19, 9.55], [2.35, 3.23, 8.32], [5.63, 0.24, 2.94], [11.47, 0.84, 5.96], [9.07, 11.38, 8.98], [1.51, 0.88, 2.53], [11.23, 5.33, 6.99], [1.41, 6.85, 10.04], [9.45, 11.67, 2.77], [3.86, 8.75, 3.26], [9.95, 8.42, 0.77], [1.27, 6.0, 2.25], [10.68, 3.36, 2.47], [2.87, 6.57, 6.2], [7.59, 5.56, 0.8], [4.5, 2.32, 5.73], [3.07, 10.74, 6.17], [3.26, 3.25, 0.23]], "O": [[7.75, 7.91, 4.52], [5.77, 5.83, 10.92], [6.46, 3.13, 9.97], [0.46, 7.54, 6.0], [9.9, 9.49, 7.84], [2.9, 0.89, 7.77], [4.77, 3.21, 7.9], [0.63, 3.18, 6.56], [4.07, 8.57, 5.71], [0.48, 4.6, 4.16], [6.07, 8.52, 10.85], [8.72, 9.55, 10.69], [1.87, 8.89, 8.44], [7.19, 0.42, 7.37], [7.3, 5.34, 8.39], [1.9, 2.13, 10.37], [10.44, 4.34, 9.29], [0.17, 5.5, 11.67], [1.88, 8.29, 1.9], [3.81, 1.09, 1.34], [0.74, 10.4, 6.43], [10.94, 7.24, 3.07], [9.49, 1.54, 6.9], [2.15, 1.8, 4.68], [10.47, 10.71, 4.56], [3.1, 4.24, 5.37], [8.02, 9.53, 1.72], [0.34, 8.72, 11.2], [8.52, 2.24, 2.65], [3.48, 5.68, 1.06], [11.4, 10.08, 1.88], [11.19, 1.59, 3.81], [3.02, 6.6, 3.82], [9.19, 6.02, 5.98], [9.27, 6.56, 11.01], [4.93, 10.21, 1.12], [7.33, 2.86, 5.73], [1.64, 3.31, 1.82], [11.08, 7.16, 8.61], [4.92, 10.47, 7.71], [1.64, 5.55, 7.97], [7.76, 0.22, 4.61], [6.93, 8.35, 7.59], [3.5, 4.52, 9.97], [4.0, 11.41, 10.37], [9.45, 3.97, 0.25], [7.26, 0.22, 1.28], [5.72, 7.37, 2.04], [2.33, 10.54, 3.78], [8.37, 7.14, 2.19], [5.39, 2.58, 3.67], [6.03, 9.62, 3.62], [6.41, 3.87, 1.71], [11.38, 0.31, 9.3], [4.9, 0.1, 5.18], [2.04, 10.89, 0.46], [8.89, 4.77, 3.3], [4.75, 6.25, 7.8], [6.27, 5.19, 4.36], [10.96, 1.36, 1.12], [9.04, 1.82, 10.0], [6.95, 11.65, 10.33], [3.38, 7.9, 10.66]], "Zr": [[6.93, 10.18, 0.03], [7.31, 3.42, 3.71], [9.27, 6.6, 4.0], [4.7, 7.17, 0.21]]}}, "density": {"method": "The volume that VASP's r²SCAN+rVV10 gave after the learned potential's quench.", "known_error": "It was 4% from the measured density (root mean square) in 45 oxide glasses and dense films.", "g_per_cm3": 6.02}, "thermal_conductivity": {"method": "Calculated by the harmonic theory of Allen and Feldman, in r²SCAN+rVV10 without spin, by our plane-wave PAW DFT code. That relaxed the cell's atoms again at its volume, to 0.003 eV/Å, and found its force constants by perturbation theory, at 500 eV and Γ. They were interpolated to 4×4×4 wavevectors, with the long-ranged forces of the Born charges. A mode's diffusivity sums its couplings to the others by the heat flux, and we gave that sum's delta function a Gaussian's standard deviation of 0.88 meV, which is four spacings of the lower half of the modes. The modes have Bose–Einstein statistics, and the structure is frozen at every temperature. Anharmonicity, the long free paths of sound waves, any electrons' heat and a film's interfaces are left out.", "known_error": "It usually reads low, and it failed its check on films. For about 55 bulk oxide glasses at room temperature, it gave a median 0.8 of the measured value, and 0.65 to 1.1 for eight in ten. About a quarter of those were measured as diffusivities, which we multiplied by our own heat capacities. For 19 oxide and nitride films the median was 0.8 too, but that range was 0.5 to 1.6, and it predicted the changes between one laboratory's films no better than assuming none. In–Zn and In–Ga–Zn oxides read 0.45 to 0.75, and no oxide of Hf or Zr could be checked. Other temperatures are nearly unchecked, and the cold values can be much lower still, as Si₃N₄'s was at 100 K.", "at_300_k_w_per_m_k": 0.742, "along_x_y_and_z_at_300_k_w_per_m_k": [0.746, 0.748, 0.732], "by_temperature_w_per_m_k": {"100 K": 0.408, "150 K": 0.544, "200 K": 0.637, "250 K": 0.7, "300 K": 0.742, "400 K": 0.792, "500 K": 0.819, "600 K": 0.834}}, "dielectric_response": {"method": "Perturbation theory in r²SCAN+rVV10 by our DFT code, on a shifted 2×2×2 mesh, with the ions' part from the harmonic modes at Γ. One soft mode can dominate that part in a cell.", "known_error": "These weren't themselves checked against measurements. In 356 oxide cells both constants were a median 2% above those of a method in VASP, whose static constant erred by about 25% against measured oxides. That one was 1.6 to 1.8 times too high for five of nine films with much La or Zr, and only 0.4 to 0.6 of the four highest measured constants, those of Nb₂O₅, SrTa₂O₆, LaLuO₃ and a bismuth borate.", "electronic_dielectric_constant": 4.13, "static_dielectric_constant": 22.0, "mean_born_charges_e": {"Al": 2.64, "Hf": 4.75, "La": 4.08, "O": -2.52, "Zr": 4.83}}, "run_times": ["r²SCAN+rVV10 relaxation, perturbation theory with a field and Allen–Feldman sums in our DFT code (103 atoms): 821 s on 16 vCPUs (AMD EPYC)."]}